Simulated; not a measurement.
{"formula": "TiCu5In2", "space_group": "P4/mmm", "property": "relaxed structure and formation energy", "method": {"name": "r²SCAN", "program": "dft", "known_error": "On alloys and other crystals with few anions or none in our tests, it missed measured formation enthalpies by 0.05 eV per atom and volumes by 1.5% on average. Its competing phases and elements may have used any of our builds. Put on one zero, their energies agreed within 0.13 meV per atom in nine of ten, but about one magnetic run in fifty ended in another state."}, "notes": ["A learned potential took the relaxation's first steps, and DFT finished it. No distortion of lower symmetry was looked for, except any that an order of spins or orbitals brings, so the crystal may be unstable against one.", "The hull is built from a list of measured and predicted phases of these elements, in the same method. Most of those were relaxed by a learned potential and then loosely by DFT, which in a few left the potential's cell as it was.", "In our tests the cohesive energies of 22 transition metals missed by 0.4 eV per atom on average, and a compound carries its elements' errors in proportion.", "The states at the Fermi level are averaged over about 0.1 eV.", "A label such as Cu1 counts that element's sites, in the structure's order.", "The formation energy is relative to ω-Ti (lower in r²SCAN than its usual form), fcc Cu and tetragonal In.", "Our list of phases has no other structure of this formula, so none was compared."], "caution": "Some of these results are doubtful; see the notes after them.", "values": {"formation_energy_eV_per_atom": -0.043, "energy_above_hull_meV_per_atom": 57, "cohesive_energy_eV_per_atom": 3.66, "band_gap_eV": 0.0, "states_at_fermi_level_per_eV_per_atom": 0.33, "unenhanced_sommerfeld_coefficient_mJ_per_K2_per_mol_of_atoms": 0.77, "density_g_per_cm3": 8.52, "volume_Å3_per_atom": 14.5, "magnetic_order": "antiferromagnetic", "kind_of_order_is_decided_in_this_method": true, "net_moment_μB_per_formula_unit": 0.0, "dimensions_of_bonding": 3, "is_polar": false, "nearest_neighbours_Å": {"Cu–Cu": 2.64, "Cu–In": 2.64, "Ti–Cu": 2.68}, "neighbours": {"Ti": "8 Cu at 2.68 Å and 6 In (4 at 3.07 and 2 at 3.08 Å)", "Cu1": "8 Cu at 2.64 Å and 6 In (4 at 3.07 and 2 at 3.08 Å)", "Cu2": "8 Cu (2 at 2.64 and 6 at 3.01 to 3.16 Å), 4 In (2 at 2.64 and 2 at 2.68 Å) and 2 Ti at 2.68 Å", "In1": "12 Cu (8 at 2.64 and 4 at 3.07 Å) and 2 Ti at 3.08 Å", "In2": "10 Cu (8 at 2.68 and 2 at 3.08 Å) and 4 Ti at 3.07 Å"}, "lowest_mixture_of_other_formulas": [{"formula": "Cu", "share_of_atoms": 0.594}, {"formula": "Ti2In5", "space_group": "P4/mbm", "share_of_atoms": 0.328, "formation_energy_eV_per_atom": -0.251, "structure_is_from": "the Materials Project"}, {"formula": "Ti2Cu2In", "space_group": "P4_2/mnm", "share_of_atoms": 0.078, "formation_energy_eV_per_atom": -0.223, "structure_is_by_analogy": true}], "energy_above_that_mixture_meV_per_atom": 57}, "structure": {"cell": {"a": 4.339, "c": 6.161}, "sites": [["Ti", "1a", 0, 0, 0], ["Cu", "1d", 0.5, 0.5, 0.5], ["Cu", "4i", 0, 0.5, 0.2561], ["In", "1b", 0, 0, 0.5], ["In", "1c", 0.5, 0.5, 0]], "relaxed_in": "r²SCAN", "before_relaxation": {"source": "a calculated one from the Open Quantum Materials Database", "space_group": "P4/mmm", "cell": {"a": 4.363, "c": 6.165}, "sites": [["Ti", "1a", 0, 0, 0], ["Cu", "1d", 0.5, 0.5, 0.5], ["Cu", "4i", 0, 0.5, 0.2549], ["In", "1b", 0, 0, 0.5], ["In", "1c", 0.5, 0.5, 0]]}}, "notes_on_the_results": {"notes": ["DFT often gives a metal weak moments that the real one lacks, so this one's may not be real."]}, "run_times": {"relaxation_and_ground_state": ["The learned potential PET-MAD, first guess at the structure, which DFT may not use (8 atoms): 11 s on 4 vCPUs (AMD EPYC).", "r²SCAN single point, 8 runs: from 14 s (8 atoms, 72 k-points, spin-polarised) to 2.7 min (16 atoms, 128 k-points, spin-polarised, light settings) on 4 vCPUs (Intel Xeon), summing to 7.3 min.", "r²SCAN single point, 2 runs (16 atoms, 384 k-points, spin-polarised): 32 to 40 s each on 16 vCPUs (Intel Xeon).", "r²SCAN relaxation, 3 runs (spin-polarised): from 11 s (8 atoms, 288 k-points, 7 steps) to 88 s (16 atoms, 384 k-points, 6 steps) on 16 vCPUs (Intel Xeon), summing to 2.0 min.", "r²SCAN single point, 2 runs (16 atoms, 128 k-points, spin-polarised, light settings): 79 s to 3.6 min each on 4 vCPUs (Intel Xeon).", "r²SCAN single point with band energies (16 atoms, 384 k-points, bands at 168 k-points, spin-polarised): 65 s on 16 vCPUs (Intel Xeon).", "Together these used 2.0 vCPU-hours."]}}